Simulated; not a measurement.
{"formula": "Mg11Pd4Pt9", "space_group": "Cmmm", "property": "Bader charges", "method": {"name": "r²SCAN, with Bader's analysis of the density", "program": "our DFT code", "known_error": "In our tests on over 100 crystals, our DFT code's and VASP's mean charges of an element differed by 0.01 e in the median, and by about 0.3 e at most, in perchlorates, where our DFT code's match a calculation with all the electrons."}, "notes": ["Sites are numbered by element in the order of the structure's list, and are given only where an element's atoms differ by 0.05 e or more.", "A Bader charge is not an oxidation state: in a salt it's usually smaller, and in an alloy it also counts how the atoms share the space.", "Our own script averages the atoms' charges, and gives any maximum of the density on a bond between two like atoms of a non-metal or metalloid to those atoms.", "Electrons between the atoms, as in an electride, count as an atom's unless the density has a maximum there.", "The values leave out spin–orbit coupling."], "values": {"mean_charges_e": {"Mg": 1.62, "Pd": -0.87, "Pt": -1.59}, "charges_of_unlike_sites_e": {"Pt1": -0.91, "Pt2": -1.7, "Pt3": -1.65}, "mean_basin_volumes_Å3": {"Mg": 5.2, "Pd": 21.1, "Pt": 25.9}}, "structure": {"cell": {"a": 14.051, "b": 17.95, "c": 2.969}, "sites": [["Mg", "2a", 0, 0, 0], ["Mg", "4g", 0.2188, 0, 0], ["Mg", "4i", 0, 0.1853, 0], ["Mg", "4i", 0, 0.367, 0], ["Mg", "8p", 0.2329, 0.1719, 0], ["Pd", "8q", 0.161, 0.4212, 0.5], ["Pt", "2c", 0.5, 0, 0.5], ["Pt", "8q", 0.1098, 0.0921, 0.5], ["Pt", "8q", 0.1205, 0.2681, 0.5]], "relaxed_in": "r²SCAN", "starting_structure": "a calculated one from the Alexandria database"}, "ground_state": {"method": "r²SCAN", "program": "our DFT code", "energy_above_hull_meV_per_atom": 53, "magnetic_order": "none"}, "run_times": {"this_property": ["Our DFT code, r²SCAN single point with Bader charges (24 atoms, 264 k-points): 25 s on 16 vCPUs (Intel Xeon)."]}}